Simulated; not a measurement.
{"formula": "SrGa2AlGe", "space_group": "Imm2", "property": "plasma frequency and Fermi velocity", "method": {"name": "r²SCAN", "program": "The DFT code and BoltzTraP2 26.3.1", "known_error": "In our tests on 28 metals, its plasma frequencies missed the measured ones by 13% in the median and were mostly too high, most of all in the magnets Fe and FeSn, at 1.7 and 2.6 times the measured."}, "notes": ["BoltzTraP2 interpolated the bands from 787 irreducible k-points. The sums over the Fermi surface are at 300 K, without spin–orbit coupling. The plasma frequency is Drude's, unscreened. All electrons are taken to have one mean free path λ, which isn't calculated. Correlations that make electrons heavier are left out."], "values": {"plasma_frequency_eV": 4.98, "rms_fermi_velocity_1e5_m_per_s": 8.09, "resistivity_times_mean_free_path_1e-16_ohm_m2": 17.6, "lowest_plasma_frequency_eV": 2.91, "highest_plasma_frequency_eV": 6.39, "resistivity_times_mean_free_path_along_best_axis_1e-16_ohm_m2": 11.5, "resistivity_times_mean_free_path_along_worst_axis_1e-16_ohm_m2": 37.2}, "structure": {"cell": {"a": 4.412, "b": 4.624, "c": 10.516}, "sites": [["Sr", "2a", 0, 0, 0], ["Ga", "2a", 0, 0, 0.3719], ["Ga", "2b", 0, 0.5, 0.7451], ["Al", "2b", 0, 0.5, 0.2501], ["Ge", "2a", 0, 0, 0.6164]], "relaxed_in": "r²SCAN", "starting_structure": "a calculated one from the Alexandria database"}, "ground_state": {"method": "r²SCAN", "program": "dft", "energy_above_hull_meV_per_atom": 106, "magnetic_order": "none"}, "notes_on_the_results": {"notes": ["The plasma frequency is 6.39 eV along b, 5.00 along a and 2.91 along c, with a root mean square of 4.98. On their own k-mesh, these sums have 0.31 states per eV and atom at the Fermi level.", "The resistivity times λ is 11.5 × 10⁻¹⁶ Ω m² along b, 17.6 along a and 37.2 along c, with a harmonic mean of 17.6."]}, "run_times": {"this_property": ["r²SCAN single point with band energies, 4 runs (5 atoms, 432 k-points): from 25 s to 54 s (both of those: bands at 320 k-points) on 4 vCPUs, summing to 2.5 min.", "r²SCAN single point with band energies (5 atoms, 432 k-points, bands at 787 k-points): 13 s on 16 vCPUs (Intel Xeon).", "BoltzTraP2, band interpolation and Boltzmann transport, 3 runs (5 atoms, 4 bands): from 8 s (320 irreducible k-points) to 10 s (787 irreducible k-points) on 4 vCPUs (Intel Xeon), summing to 28 s.", "Together these used 15 vCPU-minutes."]}}